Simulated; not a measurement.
{"material": "amorphous Hf₅₁Sr₃₀Zr₁₉ oxide", "nominal_atomic_percent": {"Hf": 18.89, "O": 62.96, "Sr": 11.11, "Zr": 7.04}, "how_its_cells_were_made": "The learned potential PET-MAD-S 1.6 cooled 6 melts of about 100 atoms (starting temperature 4400 to 4500 K) at 96 to 290 K/ps, with its pressure corrected to DFT's, to 45% of their starting temperature, and then to 300 K in a few ps. VASP, in r²SCAN+rVV10 without spin, then relaxed each glass's atoms and volume at 0 K. Springs kept the hot anions from pairing. So fast a quench leaves more disorder than a real glass has, and the composition may really crystallise or unmix.", "cell": "Number 1 of 6. One cell's values scatter about the glass's.", "atoms_in_the_cell": {"Hf": 19, "O": 63, "Sr": 11, "Zr": 7}, "structure": {"method": "A learned potential's quench, last relaxed in r²SCAN+rVV10 by our DFT code.", "cubic_cell_side_angstrom": 11.214, "positions_angstrom": {"Hf": [[9.31, 10.55, 9.73], [7.55, 2.81, 10.96], [3.55, 5.5, 3.61], [9.57, 0.18, 6.59], [1.1, 1.45, 6.47], [7.89, 4.96, 8.63], [9.81, 3.63, 2.9], [7.94, 5.93, 3.7], [1.16, 0.6, 9.62], [10.22, 1.18, 0.74], [6.71, 10.89, 0.41], [8.75, 3.44, 5.86], [4.56, 1.46, 10.52], [4.02, 2.13, 5.72], [8.65, 6.42, 0.05], [6.84, 1.74, 8.01], [0.47, 8.96, 7.9], [0.52, 5.84, 10.37], [2.14, 3.65, 0.97]], "O": [[6.11, 5.69, 2.95], [9.86, 5.06, 10.03], [10.26, 1.23, 2.74], [10.13, 5.57, 3.96], [3.12, 0.35, 9.63], [7.99, 7.87, 3.73], [2.91, 0.55, 6.33], [8.39, 6.96, 9.15], [0.84, 3.71, 10.55], [0.23, 10.0, 9.82], [7.4, 4.8, 10.79], [0.99, 0.84, 0.44], [8.36, 0.41, 8.28], [0.77, 4.85, 8.33], [4.9, 1.36, 3.97], [4.62, 11.0, 0.74], [5.87, 0.34, 9.49], [1.38, 2.3, 8.4], [8.08, 1.54, 6.01], [2.84, 2.08, 2.13], [1.63, 5.98, 3.79], [9.07, 2.92, 1.08], [2.75, 5.7, 10.04], [9.92, 10.44, 0.67], [6.42, 8.77, 7.44], [8.25, 0.83, 10.99], [0.27, 8.35, 2.88], [0.0, 7.86, 6.35], [6.88, 7.32, 0.3], [2.48, 8.81, 7.41], [8.72, 10.19, 5.34], [3.85, 3.2, 7.4], [7.1, 10.39, 2.23], [8.47, 2.97, 9.16], [9.53, 4.64, 7.39], [4.54, 8.11, 9.64], [9.68, 9.58, 7.93], [5.92, 2.81, 9.59], [6.06, 1.86, 0.82], [7.01, 3.66, 7.18], [9.11, 5.5, 1.84], [7.8, 5.66, 5.66], [0.53, 3.31, 2.25], [4.29, 4.02, 4.72], [1.91, 10.95, 3.01], [8.01, 3.64, 3.87], [10.36, 2.2, 7.1], [0.03, 0.46, 5.11], [10.44, 1.35, 9.82], [10.56, 7.2, 0.38], [1.25, 5.62, 1.06], [3.13, 5.77, 7.4], [2.0, 2.48, 4.94], [10.46, 3.15, 4.73], [0.55, 11.06, 7.61], [3.72, 4.76, 1.74], [6.08, 5.98, 8.67], [7.62, 9.57, 10.3], [4.16, 7.15, 4.34], [5.52, 1.04, 6.69], [3.41, 3.14, 10.56], [4.41, 9.88, 3.66], [1.04, 7.54, 9.29]], "Sr": [[0.92, 9.44, 0.82], [4.36, 10.39, 7.87], [0.43, 5.48, 5.95], [2.25, 8.81, 4.66], [6.49, 10.9, 4.85], [8.65, 7.96, 6.35], [5.83, 8.16, 2.61], [9.44, 9.84, 3.1], [5.37, 5.47, 6.4], [5.08, 5.58, 11.03], [5.78, 3.28, 2.84]], "Zr": [[0.99, 1.54, 3.39], [2.62, 4.03, 8.73], [6.57, 8.01, 9.21], [3.01, 7.25, 8.65], [3.85, 0.22, 2.62], [0.02, 6.47, 2.47], [10.6, 3.32, 8.85]]}}, "density": {"method": "The volume that VASP's r²SCAN+rVV10 gave after the learned potential's quench.", "known_error": "It was 4% from the measured density (root mean square) in 45 oxide glasses and dense films.", "g_per_cm3": 7.07}, "thermal_conductivity": {"method": "Calculated by the harmonic theory of Allen and Feldman, in r²SCAN+rVV10 without spin, by our plane-wave PAW DFT code. That relaxed the cell's atoms again at its volume, to 0.003 eV/Å, and found its force constants by perturbation theory, at 500 eV and Γ. They were interpolated to 4×4×4 wavevectors, with the long-ranged forces of the Born charges. A mode's diffusivity sums its couplings to the others by the heat flux, and we gave that sum's delta function a Gaussian's standard deviation of 1 meV, which is four spacings of the lower half of the modes. The modes have Bose–Einstein statistics, and the structure is frozen at every temperature. Anharmonicity, the long free paths of sound waves, any electrons' heat and a film's interfaces are left out.", "known_error": "It usually reads low, and it failed its check on films. For about 55 bulk oxide glasses at room temperature, it gave a median 0.8 of the measured value, and 0.65 to 1.1 for eight in ten. About a quarter of those were measured as diffusivities, which we multiplied by our own heat capacities. For 19 oxide and nitride films the median was 0.8 too, but that range was 0.5 to 1.6, and it predicted the changes between one laboratory's films no better than assuming none. In–Zn and In–Ga–Zn oxides read 0.45 to 0.75, and no oxide of Hf or Zr could be checked. Other temperatures are nearly unchecked, and the cold values can be much lower still, as Si₃N₄'s was at 100 K.", "at_300_k_w_per_m_k": 0.699, "along_x_y_and_z_at_300_k_w_per_m_k": [0.757, 0.643, 0.698], "by_temperature_w_per_m_k": {"100 K": 0.374, "150 K": 0.499, "200 K": 0.589, "250 K": 0.654, "300 K": 0.699, "400 K": 0.755, "500 K": 0.786, "600 K": 0.804}}, "dielectric_response": {"method": "Perturbation theory in r²SCAN+rVV10 by our DFT code, on a shifted 2×2×2 mesh, with the ions' part from the harmonic modes at Γ. One soft mode can dominate that part in a cell.", "known_error": "These weren't themselves checked against measurements. In 356 oxide cells both constants were a median 2% above those of a method in VASP, whose static constant erred by about 25% against measured oxides. That one was 1.6 to 1.8 times too high for five of nine films with much La or Zr, and only 0.4 to 0.6 of the four highest measured constants, those of Nb₂O₅, SrTa₂O₆, LaLuO₃ and a bismuth borate.", "electronic_dielectric_constant": 3.9, "static_dielectric_constant": 17.8, "mean_born_charges_e": {"Hf": 4.6, "O": -2.35, "Sr": 2.6, "Zr": 4.58}}, "notes_on_the_results": {"remarks": ["1 of the 6 melts showed Bragg peaks at first, and ended amorphous only when cooled again, faster."]}, "run_times": ["r²SCAN+rVV10 relaxation, perturbation theory with a field and Allen–Feldman sums in our DFT code (100 atoms): 802 s on 16 vCPUs (AMD EPYC)."]}